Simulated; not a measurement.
{"formula": "V4RuIr3", "space_group": "Pmc2_1", "property": "orbital make-up of the electronic states", "method": {"name": "r²SCAN, with Löwdin's projections of the states", "program": "our DFT code", "known_error": "In our tests on 61 crystals, our DFT code and VASP agreed within 0.05 eV on a centre and 1 point on a share nine times in ten, but another choice of orbitals often changes a share by 10 to 60% of itself, and typically moves a centre by 0.1 eV, or by 0.3 for an early metal's d and 0.7 for a metal's p."}, "notes": ["Our DFT code projects the states on free atoms' orbitals, made orthogonal by Löwdin's method, and our own script averages over energy, so counts and shares are approximate.", "A shell's centre is the mean energy of the middle 80% of its filled states, over all its element's atoms, and its marks are the means around their 10% and 90% points. Its count includes its share of the bonds, so a formally empty shell has one too.", "Energies are from the Fermi level, and states are counted down to −12 eV, or −17 for V 3d. A shell may have gaps between its marks, so its centre is a mean and needn't be a level. Weight in a distant band can pull a mark far out, and the centre too.", "Densities of states are of both spins, and are converged to about 5%, except beside narrow peaks and in dips. Those at the Fermi level are averaged over about 0.1 eV, so beside a steep edge they take in its tail.", "The rest of the states lies in shells that aren't named, such as most elements' outer s, or in no orbital, as between the atoms. Most metals' empty p shells aren't projected on, so their neighbours' counts and shares take in part of that weight.", "These states are calculated without spin–orbit coupling, which would split Ir 5d.", "The remaining notes are on the crystal's structure and ground state.", "r²SCAN can give a metal moments that are too large, or that the real one lacks, and can choose the wrong order."], "caution": "The crystal's structure or ground state is in some doubt; see the notes after the results.", "structure": {"cell": {"a": 5.625, "b": 4.432, "c": 8.734}, "sites": [["V", "4c", 0.2473, 0.0695, 0], ["V", "4c", 0.2475, 0.4352, 0.2121], ["Ru", "2a", 0, 0.0681, 0.7463], ["Ir", "2a", 0, 0.4262, 0.4645], ["Ir", "2b", 0.5, 0.0705, 0.7466], ["Ir", "2b", 0.5, 0.4246, 0.4641]], "relaxed_in": "r²SCAN", "starting_structure": "a calculated one from the Alexandria database"}, "values": {"filled_shells": {"V 3d": {"electrons_per_atom": 3.8, "centre_eV": -2.61, "lower_mark_eV": -5.4, "upper_mark_eV": -0.7}, "Ru 4d": {"electrons_per_atom": 7.3, "centre_eV": -3.07, "lower_mark_eV": -5.4, "upper_mark_eV": -1.2}, "Ir 5d": {"electrons_per_atom": 7.9, "centre_eV": -3.9, "lower_mark_eV": -5.7, "upper_mark_eV": -1.6}}, "states_at_the_fermi_level_per_eV_per_atom": 0.36, "mean_states_per_eV_per_atom_in_ranges_from_the_fermi_level": {"−1.5 to 0 eV": 0.77, "−0.3 to 0 eV": 0.34, "0 to 0.3 eV": 0.62, "0 to 1.5 eV": 1.43}, "shares_at_the_fermi_level_percent": {"V 3d": 73, "Ir 5d": 13, "Ru 4d": 5, "the rest": 9}, "states_at_the_fermi_level_per_eV_per_atom_of_its_element": {"V 3d": 0.53, "Ru 4d": 0.14, "Ir 5d": 0.12}}, "ground_state": {"method": "r²SCAN", "program": "our DFT code", "energy_above_hull_meV_per_atom": 0, "magnetic_order": "antiferromagnetic"}, "notes_on_the_results": {"notes": ["Within 1.5 eV of the Fermi level the density of states, per eV and atom and averaged over about 0.1 eV, is highest (2.11) at +1.05 eV. Within 1.5 eV of the Fermi level it is lowest (0.34) at −0.10 eV.", "The remaining notes are on the crystal's structure and ground state.", "The crystal's relaxation began in space group Pmma with 16 atoms in the primitive cell, and didn't keep that symmetry.", "The pattern of the opposed spins is in doubt, since the order that was lowest in rougher runs seems to lack a change of structure by which the ground state gained."]}, "run_times": {"this_property": ["Our DFT code, r²SCAN single point with density of states (32 atoms, 112 k-points, 768-point k-mesh for the density of states, spin-polarised): 13 min on 16 vCPUs (Intel Xeon)."]}}